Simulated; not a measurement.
{"formula": "SrY2GeN4", "space_group": "Cmcm", "property": "electric field gradients and quadrupole couplings", "method": {"name": "r²SCAN", "program": "dft", "known_error": "In our tests on 74 crystals, 83 quadrupole couplings of various elements lay typically 10% from the measured ones, and within 25% four times in five, though small ones can be far off."}, "notes": ["The gradients are for atoms at rest. Vzz is the tensor's principal value of largest size. A coupling is the size of eQVzz/h, for the isotope's tabulated quadrupole moment Q (Stone, IAEA, INDC(NDS)-0833, 2021). A site's number counts its element's sites in the structure's order.", "The remaining notes are on the crystal's structure and ground state.", "The gap in r²SCAN is typically 20 to 30% too narrow, by our tests."], "structure": {"cell": {"a": 3.396, "b": 11.894, "c": 11.767}, "sites": [["Sr", "4c", 0, 0.095, 0.25], ["Y", "8f", 0, 0.3698, 0.0391], ["Ge", "4c", 0, 0.8237, 0.25], ["N", "4a", 0, 0, 0], ["N", "4c", 0, 0.4149, 0.25], ["N", "8f", 0, 0.2606, 0.621]], "relaxed_in": "r²SCAN", "starting_structure": "a calculated one from the Alexandria database"}, "values": {"sites": {"Sr": {"Vzz_1e21_V_per_m2": 3.22, "asymmetry": 0.71, "isotope": "87Sr", "quadrupole_coupling_size_MHz": 23.7, "highest_NQR_line_MHz": 3.79}, "Y": {"Vzz_1e21_V_per_m2": 4.94, "asymmetry": 0.23}, "Ge": {"Vzz_1e21_V_per_m2": -12.1, "asymmetry": 0.28, "isotope": "73Ge", "quadrupole_coupling_size_MHz": 57.2, "highest_NQR_line_MHz": 9.47}, "N1": {"Vzz_1e21_V_per_m2": 4.24, "asymmetry": 0.04, "Vzz_axis": "at 88° to its shortest bond (to Y)", "isotope": "14N", "quadrupole_coupling_size_MHz": 2.1, "highest_NQR_line_MHz": 1.59}, "N2": {"Vzz_1e21_V_per_m2": 6.91, "asymmetry": 0.57, "Vzz_axis": "along a", "isotope": "14N", "quadrupole_coupling_size_MHz": 3.42, "highest_NQR_line_MHz": 3.05}, "N3": {"Vzz_1e21_V_per_m2": 3.62, "asymmetry": 0.39, "Vzz_axis": "towards a neighbouring Ge", "isotope": "14N", "quadrupole_coupling_size_MHz": 1.79, "highest_NQR_line_MHz": 1.52}}}, "ground_state": {"method": "r²SCAN", "program": "dft", "energy_above_hull_meV_per_atom": 68, "magnetic_order": "none"}, "notes_on_the_results": {"notes": ["By Löwdin's projections, N1's p orbital along the axis of Vzz holds 1.34 electrons, and the two across it 1.47 each on average; N2's p orbital along the axis of Vzz holds 1.23 electrons, and the two across it 1.53 each on average; N3's p orbital along the axis of Vzz holds 1.33 electrons, and the two across it 1.51 each on average. These counts move charge from anions to cations, so they compare only between sites with like neighbours, and to about 0.03 electron. In our tests such counts followed large changes of a gradient, but not always those of about 10%."]}, "run_times": {"this_property": ["r²SCAN single point with electric field gradients (16 atoms, 192 k-points): 19 s on 4 vCPUs (AMD EPYC).", "r²SCAN single point (16 atoms, 192 k-points): 26 s on 4 vCPUs (AMD EPYC).", "Together these used 3.0 vCPU-minutes."]}}